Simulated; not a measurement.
{"reaction": "MoO → Mo + O", "what": "Loss of O from molybdenum monoxide as an atom, in the gas", "about": "Each species is calculated as one uncharged molecule in vacuum, in its lowest form found, whatever its form in a real solid, liquid or vapour. Molecules are chosen to fill series, and some have never been made.", "series": ["Loss of O from MO as an atom, in the gas", "Loss of O from MoOₙ as an atom, in the gas"], "method": {"program": "The DFT code, in Gaussian basis sets, with all electrons and scalar relativity (X2C).", "structures": "Shapes, conformers and spins were searched with the learned potential OrbMol-v2. The lowest few of each spin were then relaxed in PBE0-D3(BJ), which also gave the harmonic vibrations. That used x2c-TZVPPall on C and H, and the energies' basis on other atoms.", "energies": "Single points on those structures, each with a search for lower electronic states, in x2c-TZVPPall (quadruple zeta from K on) with added diffuse functions, and with no counterpoise correction. Open shells are unrestricted, and so is a singlet where that lowers it. Each species has the spin that is lowest in ωB97M-V, which is the main method. ωB97M(2) is a double hybrid. Its second-order term can fail badly for a partly filled d shell, above all in the first row.", "CCSD(T)": "On restricted Hartree–Fock orbitals, in x2c-TZVPPall, plus MP2's change on going to x2c-QZVPPall with added diffuse functions. Hf to Hg instead have cc-pwCVTZ-PP and cc-pwCVQZ-PP, with core potentials. The valence is correlated, with any shells just under it, and the rest is frozen. It isn't extrapolated to a complete basis.", "thermal_terms": "An ideal gas at 1 bar, of rigid rotors with PBE0-D3(BJ)'s unscaled harmonic vibrations. The entropy of modes under about 100 cm⁻¹ is damped by Grimme's formula. Only one conformer counts, so entropies and free energies of floppy molecules are rough. All the methods share these terms, and the spin–orbit shift.", "charges_and_bond_orders": "Intrinsic charges and spin populations come from the DFT code's own form of intrinsic atomic orbitals, and bond orders are Wiberg–Mayer indices in similar orbitals.", "spin_orbit_coupling": "Its shift is that of self-consistent two-component PBE0, in a triple-zeta basis with spin–orbit core potentials on heavy atoms. A light degenerate radical has its first-order lowering instead, and a free F, Cl or Br atom has its hydride's shift plus that lowering (an atom's from the DFT code's built-in PBE atom)."}, "check_against_measurements": "This reaction counts as unchecked, as the check had too few cases like it. On 30 measured transition metals' bond enthalpies (nearly all to F, Cl or methyl, and none of them to Zr or Hf), ωB97M-V is off by a mean of 18 kJ/mol (4.8%), and passes the marks that were set beforehand.", "check_of_the_search": "Of 139 random reactions that were searched again, with 2.5 times the effort and other random starts, 0 of 263 species and 2 of 32 saddles came out over 4 kJ/mol lower. The largest fall in a barrier was 41 kJ/mol (13%). The reaction enthalpies moved by a mean of 0.1 kJ/mol (0.04%). That leaves out 1 whose repeat hadn't ended.", "products_less_reactants": {"enthalpy_at_298_K_kJ_per_mol": {"ωB97M-V": 499.1, "PBE0-D3(BJ)": 487.0, "r²SCAN-D4": 515.1, "ωB97M(2)": 535.3, "CCSD(T)": 511.0}, "agreement": "The 5 values agree on its sign. They span 48 kJ/mol, or 10% of ωB97M-V's.", "its_parts_kJ_per_mol": {"ωB97M-V electronic energy": 501.7, "spin–orbit shift": 0.5, "PBE0-D3(BJ) zero-point energy": -5.8, "heating to 298 K": 2.7}, "PBE0-D3(BJ)_entropy_at_298_K_J_per_mol_K": 101, "ωB97M-V_Gibbs_energy_at_1_bar_kJ_per_mol": {"298 K": 469, "500 K": 449, "700 K": 428}, "D3(BJ)_dispersion's_part_of_PBE0's_value_kJ_per_mol": 1.9}, "the_broken_bond_in_PBE0-D3(BJ)": {"ligand": "O", "distances_Å": {"Mo–O": 1.682}, "bond_order": 2.11, "relaxed_force_constant_N_per_m": 762, "ligand's_intrinsic_charge_e": -0.59, "ligand's_Bader_charge_e": -0.84, "electronic_energy_to_part_the_unrelaxed_fragments_kJ_per_mol": 489, "their_relaxation_afterwards_kJ_per_mol": {"the rest": 0, "the ligand": 0}}, "ceilings_on_the_rate": {"method": "A rough ceiling, as no path was searched: the equilibrium constant, times the rate at which the two products would rejoin if every collision of hard spheres 5 Å across did so, and at most kT/h. A barrier to rejoining, a change of spin or the need to line up makes the real rate lower, perhaps by powers of ten. It's the forward rate alone, in the high-pressure limit, so a small molecule at a reactor's pressure can be far slower, and a surface far faster. The rates aren't checked against measurements, and an error of 10 kJ/mol changes one 8-fold at 300 °C. The methods share their entropies, whose error can be tenfold too, and isn't in the spread.", "200 °C": {"log10_of_the_rate_per_s": {"ωB97M-V": -39.8, "PBE0-D3(BJ)": -38.5, "r²SCAN-D4": -41.6, "ωB97M(2)": -43.8, "CCSD(T)": -41.1}, "spread_across_methods_in_powers_of_ten": 5.3, "in_ωB97M-V": {"set_by": "the products' parting", "ΔH_kJ_per_mol": 500, "log10_of_the_prefactor_of_exp(−ΔH/RT)_per_s": 15.4}}, "300 °C": {"log10_of_the_rate_per_s": {"ωB97M-V": -30.2, "PBE0-D3(BJ)": -29.1, "r²SCAN-D4": -31.7, "ωB97M(2)": -33.5, "CCSD(T)": -31.3}, "spread_across_methods_in_powers_of_ten": 4.4, "in_ωB97M-V": {"set_by": "the products' parting", "ΔH_kJ_per_mol": 501, "log10_of_the_prefactor_of_exp(−ΔH/RT)_per_s": 15.4}}, "400 °C": {"log10_of_the_rate_per_s": {"ωB97M-V": -23.5, "PBE0-D3(BJ)": -22.5, "r²SCAN-D4": -24.7, "ωB97M(2)": -26.3, "CCSD(T)": -24.4}, "spread_across_methods_in_powers_of_ten": 3.7, "in_ωB97M-V": {"set_by": "the products' parting", "ΔH_kJ_per_mol": 501, "log10_of_the_prefactor_of_exp(−ΔH/RT)_per_s": 15.4}}}, "species": [{"species": "MoO", "name": "molybdenum monoxide", "formula": "MoO", "spin": "quintet", "⟨S²⟩_in_ωB97M-V": 6.025, "spins_tried": ["singlet", "triplet", "quintet"], "electronic_energies_of_other_low_spins_over_this_one_kJ_per_mol": {"broken-symmetry triplet (a mixture of spins, with ⟨S²⟩ = 2.24 in ωB97M-V)": {"ωB97M-V": 26.1, "PBE0-D3(BJ)": 44.0, "r²SCAN-D4": 43.8, "ωB97M(2)": 20.6}, "broken-symmetry singlet (a mixture of spins, with ⟨S²⟩ = 1.00 in ωB97M-V)": {"ωB97M-V": 52.5, "PBE0-D3(BJ)": 78.6, "r²SCAN-D4": 69.9, "ωB97M(2)": 52.6}}, "starts_relaxed": {"by the learned potential": 26, "by DFT, until clearly higher": 3}, "in_PBE0-D3(BJ)": {"bonds_to_the_centre": [{"ligand": "O", "count": 1, "distances_Å": {"Mo–O": 1.682}, "bond_order": 2.11, "relaxed_force_constant_N_per_m": 762, "ligand's_intrinsic_charge_e": -0.59}], "centre's_charge_e": {"intrinsic": 0.59, "Bader": 0.84}, "centre's_intrinsic_spin_population": 3.98, "dipole_moment_D": 3.24, "highest_filled_level_eV": -5.27, "orbital_gap_eV": 2.55, "zero_point_energy_kJ_per_mol": 5.8, "entropy_at_298_K_J_per_mol_K": 242, "strongest_harmonic_infrared_bands_[cm⁻¹,km/mol]": [[971, 221]], "atoms_Å": "Mo 0.000 0.000 0.000; O -1.659 0.005 -0.274"}}, {"species": "Mo", "name": "molybdenum atom", "formula": "Mo", "spin": "septet", "⟨S²⟩_in_ωB97M-V": 12.002, "spins_tried": ["singlet", "triplet", "quintet", "septet"], "in_PBE0-D3(BJ)": {"centre's_intrinsic_spin_population": 6.0, "dipole_moment_D": 0.0, "highest_filled_level_eV": -5.14, "orbital_gap_eV": 4.19, "zero_point_energy_kJ_per_mol": 0.0, "entropy_at_298_K_J_per_mol_K": 182, "atoms_Å": "Mo 0.000 0.000 0.000"}}, {"species": "O", "name": "oxygen atom", "formula": "O", "smiles": "[O]", "spin": "triplet", "⟨S²⟩_in_ωB97M-V": 2.004}], "run_times": ["search over shapes, conformers and spins, with the learned potential OrbMol-v2 (2 atoms): 12 s on 4 vCPUs (AMD EPYC).", "PBE0-D3(BJ) relaxations and vibrations, in the DFT code, 3 runs (1 to 2 atoms): 5 to 236 s each on 4 vCPUs (AMD EPYC, Intel Xeon).", "single points in four functionals, with PBE0's charges and bond orders, in the DFT code, 5 runs (1 to 2 atoms): 4 to 116 s each on 4 vCPUs (AMD EPYC).", "PBE0 single points without and with spin–orbit coupling, in the DFT code, 3 runs (1 to 2 atoms): 5 to 14 s each on 4 vCPUs (AMD EPYC).", "CCSD(T) in a triple-zeta basis, and MP2 in a quadruple-zeta one, in the DFT code, 3 runs (1 to 2 atoms): 4 to 28 s each on 4 vCPUs (AMD EPYC).", "PBE0-D3(BJ) single points of the two unrelaxed fragments, in the DFT code (1 atoms): 5 s on 4 vCPUs (AMD EPYC)."]}